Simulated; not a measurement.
{"formula": "La4BiSeS2", "space_group": "P2/m", "property": "plasma frequency and Fermi velocity", "method": {"name": "r²SCAN+rVV10", "program": "The DFT code and BoltzTraP2 26.3.1", "known_error": "In our tests on 28 metals, its plasma frequencies missed the measured ones by 13% in the median and were mostly too high, most of all in the magnets Fe and FeSn, at 1.7 and 2.6 times the measured."}, "notes": ["BoltzTraP2 interpolated the bands from 1776 irreducible k-points. The sums over the Fermi surface are at 300 K, without spin–orbit coupling. The plasma frequency is Drude's, unscreened. All electrons are taken to have one mean free path λ, which isn't calculated. Correlations that make electrons heavier are left out."], "structure": {"cell": {"a": 7.461, "b": 4.31, "c": 7.544, "beta": 109.28}, "sites": [["La", "2m", 0.2512, 0, 0.729], ["La", "2n", 0.2678, 0.5, 0.2776], ["Bi", "1a", 0, 0, 0], ["Se", "1e", 0.5, 0.5, 0], ["S", "1f", 0, 0.5, 0.5], ["S", "1g", 0.5, 0, 0.5]], "relaxed_in": "r²SCAN+rVV10", "starting_structure": "a calculated one from the Alexandria database"}, "values": {"plasma_frequency_eV": 2.75, "rms_fermi_velocity_1e5_m_per_s": 4.46, "resistivity_times_mean_free_path_1e-16_ohm_m2": 30.1, "lowest_plasma_frequency_eV": 2.4, "highest_plasma_frequency_eV": 3.08, "resistivity_times_mean_free_path_along_best_axis_1e-16_ohm_m2": 24.6, "resistivity_times_mean_free_path_along_worst_axis_1e-16_ohm_m2": 38.0}, "ground_state": {"method": "r²SCAN+rVV10", "program": "dft", "energy_above_hull_meV_per_atom": 44, "magnetic_order": "none"}, "notes_on_the_results": {"notes": ["The plasma frequency is 3.08 eV at 4° from a, 2.74 along b and 2.40 at 4° from the normal to the ab plane, with a root mean square of 2.75. On their own k-mesh, these sums have 0.42 states per eV and atom at the Fermi level.", "The resistivity times λ is 24.6 × 10⁻¹⁶ Ω m² at 4° from a, 30.7 along b and 38.0 at 4° from the normal to the ab plane, with a harmonic mean of 30.1."]}, "run_times": {"this_property": ["r²SCAN+rVV10 single point with band energies, 7 runs (8 atoms, 224 k-points): from 11 s (bands at 100 k-points) to 43 s (bands at 1,776 k-points) on 16 vCPUs (AMD EPYC), summing to 2.4 min.", "BoltzTraP2, band interpolation and Boltzmann transport, 4 runs (8 atoms, 4 bands): from 3 s (100 irreducible k-points) to 13 s (1,776 irreducible k-points) on 4 vCPUs (AMD EPYC), summing to 23 s.", "Together these used 40 vCPU-minutes."]}}